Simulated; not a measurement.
{"formula": "Al2Sn2Se5", "space_group": "C2/m", "property": "orbital make-up of the electronic states", "method": {"name": "r²SCAN+rVV10, with Löwdin's projections of the states", "program": "our DFT code", "known_error": "In our tests on 61 crystals, our DFT code and VASP agreed within 0.05 eV on a centre and 1 point on a share nine times in ten, but another choice of orbitals often changes a share by 10 to 60% of itself, and typically moves a centre by 0.1 eV, or by 0.3 for an early metal's d and 0.7 for a metal's p."}, "notes": ["Our DFT code projects the states on free atoms' orbitals, made orthogonal by Löwdin's method, and our own script averages over energy, so counts and shares are approximate.", "A shell's centre is the mean energy of the middle 80% of its filled states, over all its element's atoms, and its marks are the means around their 10% and 90% points. Its count includes its share of the bonds, so a formally empty shell has one too.", "Energies are from the valence-band top, and states are counted down to −17 eV. A shell may have gaps between its marks, so its centre is a mean and needn't be a level. Weight in a distant band can pull a mark far out, and the centre too.", "The shares of the highest filled and the lowest empty state are means over any states that are degenerate with them. Those within 0.3 eV can differ, since a flatter band nearby can outweigh that state.", "The rest of the states lies in shells that aren't named, such as most elements' outer s, or in no orbital, as between the atoms.", "These states are calculated without spin–orbit coupling, which would split Se 4p and Sn 5p."], "caution": "The crystal's structure or ground state is in some doubt; see the notes after the results.", "structure": {"cell": {"a": 15.021, "b": 3.971, "c": 9.963, "beta": 118.08}, "sites": [["Al", "4i", 0.2201, 0, 0.6006], ["Sn", "4i", 0.408, 0, 0.0961], ["Se", "2a", 0, 0, 0], ["Se", "4i", 0.2245, 0, 0.8334], ["Se", "4i", 0.3668, 0, 0.5567]], "relaxed_in": "r²SCAN+rVV10", "starting_structure": "a calculated one from the Alexandria database"}, "values": {"filled_shells": {"Al 3p": {"electrons_per_atom": 1.6, "centre_eV": null, "lower_mark_eV": null, "upper_mark_eV": -3.1}, "Sn 5s": {"electrons_per_atom": 1.9, "centre_eV": -6.14, "lower_mark_eV": -9.3, "upper_mark_eV": -1.1}, "Sn 5p": {"electrons_per_atom": 1.7, "centre_eV": null, "lower_mark_eV": null, "upper_mark_eV": -1.6}, "Se 4p": {"electrons_per_atom": 4.6, "centre_eV": -3.7, "lower_mark_eV": -6.8, "upper_mark_eV": -1.5}}, "shares_within_0.3_eV_of_the_valence_band_top_percent": {"Se 4p": 56, "Sn 5s": 23, "Sn 5p": 13, "Al 3p": 3, "the rest": 4}, "shares_within_0.3_eV_of_the_conduction_band_bottom_percent": {"Sn 5p": 44, "Al 3p": 17, "Se 4p": 8, "the rest": 31}, "shares_of_the_highest_filled_state_percent": {"Se 4p": 58, "Sn 5s": 22, "Sn 5p": 15, "Al 3p": 2, "the rest": 3}, "shares_of_the_lowest_empty_state_percent": {"Sn 5p": 66, "Se 4p": 6, "Al 3p": 4, "the rest": 25}}, "ground_state": {"method": "r²SCAN+rVV10", "program": "our DFT code", "energy_above_hull_meV_per_atom": 134, "magnetic_order": "none"}, "notes_on_the_results": {"notes": ["Part of Al 3p lies far down, among the s bands, which pull its lower mark down to −14.7 eV, and can pull its centre too, which comes out at −7.34 eV, so neither is given as a value.", "Part of Sn 5p lies far down, among the s bands, which pull its lower mark down to −12.6 eV, and can pull its centre too, which comes out at −4.48 eV, so neither is given as a value.", "The remaining notes are on the crystal's structure and ground state.", "At its size, the gap in r²SCAN+rVV10 is typically 20 to 40% too narrow, by our tests, and can be under half the real one."]}, "run_times": {"this_property": ["Our DFT code, r²SCAN+rVV10 single point with density of states (9 atoms, 8×8×8 k-mesh, 15×15×15 k-mesh for the density of states): 86 s on 16 vCPUs (AMD EPYC)."]}}